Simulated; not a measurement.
{"formula": "TiNi4Zn", "space_group": "F-43m", "property": "relaxed structure and formation energy", "method": {"name": "r²SCAN", "program": "dft", "known_error": "On alloys and other crystals with few anions or none in our tests, it missed measured formation enthalpies by 0.05 eV per atom and volumes by 1.5% on average. Its competing phases and elements may have used any of our builds. Put on one zero, their energies agreed within 0.13 meV per atom in nine of ten, but about one magnetic run in fifty ended in another state."}, "notes": ["A learned potential took the relaxation's first steps, and DFT finished it. No distortion of lower symmetry was looked for, except any that an order of spins or orbitals brings, so the crystal may be unstable against one.", "The hull is built from a list of measured and predicted phases of these elements, in the same method. Most of those were relaxed by a learned potential and then loosely by DFT, which in a few left the potential's cell as it was.", "In our tests the cohesive energies of 22 transition metals missed by 0.4 eV per atom on average, and a compound carries its elements' errors in proportion.", "The states at the Fermi level are averaged over about 0.1 eV.", "The formation energy is relative to ω-Ti (lower in r²SCAN than its usual form), ferromagnetic fcc Ni and hcp Zn.", "Our list of phases has no other structure of this formula, so none was compared."], "structure": {"cell": {"a": 6.576}, "sites": [["Ti", "4a", 0, 0, 0], ["Ni", "16e", 0.6246, 0.6246, 0.6246], ["Zn", "4c", 0.25, 0.25, 0.25]], "relaxed_in": "r²SCAN", "before_relaxation": {"source": "a calculated one from the Alexandria database", "space_group": "F-43m", "cell": {"a": 6.654}, "sites": [["Ti", "4a", 0, 0, 0], ["Ni", "16e", 0.6247, 0.6247, 0.6247], ["Zn", "4c", 0.25, 0.25, 0.25]]}}, "values": {"formation_energy_eV_per_atom": -0.294, "energy_above_hull_meV_per_atom": 101, "cohesive_energy_eV_per_atom": 4.42, "band_gap_eV": 0.0, "states_at_fermi_level_per_eV_per_atom": 0.67, "unenhanced_sommerfeld_coefficient_mJ_per_K2_per_mol_of_atoms": 1.57, "density_g_per_cm3": 8.13, "volume_Å3_per_atom": 11.85, "magnetic_order": "none", "dimensions_of_bonding": 3, "is_polar": false, "nearest_neighbours_Å": {"Ni–Ni": 2.32, "Ni–Zn": 2.73, "Ti–Ni": 2.73}, "neighbours": {"Ti": "12 Ni at 2.73 Å and 4 Zn at 2.85 Å", "Ni": "6 Ni (3 at 2.32 and 3 at 2.33 Å), 3 Zn at 2.73 Å and 3 Ti at 2.73 Å [icosahedron]", "Zn": "12 Ni at 2.73 Å and 4 Ti at 2.85 Å"}, "lowest_mixture_of_other_formulas": [{"formula": "TiNi3", "space_group": "P6_3/mmc", "share_of_atoms": 0.667, "formation_energy_eV_per_atom": -0.465, "structure_is_from": "the Materials Project"}, {"formula": "NiZn", "space_group": "P4/mmm", "share_of_atoms": 0.333, "formation_energy_eV_per_atom": -0.254, "structure_is_from": "the Materials Project"}], "energy_above_that_mixture_meV_per_atom": 101}, "notes_on_the_results": {"notes": ["The relaxed crystal is itself among the listed phases, one built by analogy with a form of ZrNi₄Zn.", "No lower state came from starting with parallel or opposed spins."]}, "run_times": {"relaxation_and_ground_state": ["The learned potential PET-OMat, first guess at the structure, which DFT may not use (6 atoms): 9 s on 4 vCPUs (AMD EPYC).", "r²SCAN single point, 12 runs: from 4 s (6 atoms, 432 k-points, light settings) to 36 s (12 atoms, 256 k-points, spin-polarised, light settings) on 4 vCPUs, summing to 2.3 min.", "r²SCAN relaxation (6 atoms, 8×8×8 k-mesh, 5 steps): 11 s on 4 vCPUs (Intel Xeon).", "r²SCAN single point with band energies (6 atoms, 9×9×9 k-mesh, bands at 108 k-points): 9 s on 4 vCPUs (AMD EPYC).", "Together these used 11 vCPU-minutes."]}}